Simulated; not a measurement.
{"formula": "Nb4Ru", "space_group": "C2/m", "property": "optical response and colour of a metal", "method": {"name": "r²SCAN", "program": "dft", "known_error": "In our tests on 21 metals, its reflectance near 633 nm missed the measured one by 4 percentage points in the median, but by 19 to 28 in copper, TiN and AuAl₂, and in an earlier test by 38 in VN."}, "notes": ["The spectrum is that of independent particles, without local fields or spin–orbit coupling. The free electrons' damping isn't calculated, but taken as 0.1 eV. The transitions between bands are smeared by 0.1 eV, and their lifetimes, which would smooth peaks and dips, are left out.", "A reflectance is a flat surface's at normal incidence, and the colour is that of its mirror reflection in daylight. They and ε are means over polarisations. The film is free-standing and has that mean ε, and the sunlight is AM1.5G. The sphere is far smaller than the wavelength, and a value for a range is a mean over photon energy.", "The lowest plasmon is taken as the first energy at which ε₁ rises through zero with an ε₂ under 2, or under 5 if that zero is sharp. The strongest peak of energy loss can lie far higher. Over 8 eV ε₁ often grazes zero, so the plasmon can be many eV wide, and another zero could have counted. Its energy hasn't been tested against measurement."], "structure": {"cell": {"a": 13.124, "b": 4.491, "c": 2.915, "beta": 98.06}, "sites": [["Nb", "4i", 0.199, 0, 0.8076], ["Nb", "4i", 0.4038, 0, 0.6024], ["Ru", "2a", 0, 0, 0]], "relaxed_in": "r²SCAN", "starting_structure": "a calculated one from the Alexandria database"}, "values": {"unscreened_plasma_energy_of_free_electrons_eV": 5.93, "least_unscreened_plasma_energy_over_polarisations_eV": 5.37, "polarisation_of_plasmon_and_onset": "in the direction in which the crystal conducts best", "lowest_plasmon_eV": 10.77, "interband_onset_eV": null, "reflectance_percent": {"450 nm": 59, "550 nm": 64, "633 nm": 66, "650 nm": 67}, "permittivity_at_633_nm": {"ε1": -10, "ε2": 29}, "interband_ε2": {"0.5 eV": 113, "0.75 eV": 83, "1 eV": 70, "1.25 eV": 51, "1.5 eV": 37, "2 eV": 28, "3 eV": 18, "5 eV": 16}, "plasmonic_quality_−ε1/ε2_at_633_nm": 0.35, "colour_CIELAB": {"L*": 84, "a*": 0, "b*": 5, "C*": 5}, "sunlight_absorbed_by_an_opaque_piece_percent": 30, "daylight_through_a_10_nm_film_percent": 16, "width_of_hyperbolic_range_eV": 0.0, "absorption_of_a_small_sphere_in_water_um2_per_um3": {"400 to 700 nm": 12, "700 to 1350 nm": 2.8}, "mean_interband_ε2_from_800_to_2500_nm": 67}, "ground_state": {"method": "r²SCAN", "program": "dft", "energy_above_hull_meV_per_atom": 59, "magnetic_order": "none"}, "notes_on_the_results": {"notes": ["The free electrons' plasma energy is 5.93 eV (6.4 at 24° from c, 6.0 at 32° from a and 5.4 along b). The plasmon is given for light polarised in the direction in which the crystal conducts best. That polarisation's ε₁ first rises through zero at 3.96 eV, but with an ε₂ of 16 that is too damped to count as a plasmon. The lowest zero that is sharp, or has little loss, is the plasmon at 10.77 eV.", "For light polarised in the direction in which the crystal conducts best, the ε₂ of the transitions between bands is already over 1 at 0.3 eV, the lowest energy that is looked at, so no onset is given. A clear window, in which it stays under 1 just above the plasmon, is looked for only where the plasmon lies under 5 eV.", "At 633 nm, depending on the polarisation, the reflectance runs from 64 to 68%, a contrast of 4 points.", "The absorption of a small sphere of it in water has no strong, clear peak between 0.5 and 5 eV, but rises to 31 μm² per μm³ by 5 eV. The sphere's plasmon needs ε₁ near −3.5 and a small ε₂.", "From 3.92 eV to 4.07 eV, ε₁ is negative for one polarisation and positive for another, and that is the widest of several such stretches. But to count as hyperbolic it has to be larger in size than ε₂ in both, and no such range is 0.05 eV wide. Within that stretch it comes nearest at 4.00 eV, where ε is −4.3 + 18i along b and 0.39 + 17i along c."]}, "run_times": {"this_property": ["r²SCAN single point with independent-particle optics (5 atoms, 768 k-points, 86 bands, k·p interpolation between the k-points): 2.9 min on 4 vCPUs (Intel Xeon)."]}}